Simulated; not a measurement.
{"formula": "MgZr4InN2", "space_group": "P-6m2", "property": "relaxed structure and formation energy", "method": {"name": "r²SCAN", "program": "dft", "known_error": "On compounds other than oxides and halides in our tests, it missed measured formation enthalpies by 0.06 eV per atom and volumes by 1.6% on average. Its competing phases and elements may have used any of our builds. Put on one zero, their energies agreed within 0.13 meV per atom in nine of ten, but about one magnetic run in fifty ended in another state."}, "notes": ["A learned potential took the relaxation's first steps, and DFT finished it. No distortion of lower symmetry was looked for, except any that an order of spins or orbitals brings, so the crystal may be unstable against one.", "The hull is built from a list of measured and predicted phases of these elements, in the same method. Most of those were relaxed by a learned potential and then loosely by DFT, which in a few left the potential's cell as it was.", "In our tests the cohesive energies of 22 transition metals missed by 0.4 eV per atom on average, and a compound carries its elements' errors in proportion.", "The states at the Fermi level are averaged over about 0.1 eV.", "A label such as Zr1 counts that element's sites, in the structure's order.", "Our list of phases has no other structure of this formula, so none was compared."], "structure": {"cell": {"a": 3.3, "c": 15.104}, "sites": [["Mg", "1a", 0, 0, 0], ["Zr", "2g", 0, 0, 0.336], ["Zr", "2h", "1/3", "2/3", 0.1733], ["In", "1d", "1/3", "2/3", 0.5], ["N", "2i", "2/3", "1/3", 0.2539]], "relaxed_in": "r²SCAN", "before_relaxation": {"source": "a calculated one from the Open Quantum Materials Database", "space_group": "P-6m2", "cell": {"a": 3.307, "c": 15.065}, "sites": [["Mg", "1a", 0, 0, 0], ["Zr", "2g", 0, 0, 0.3352], ["Zr", "2h", "1/3", "2/3", 0.171], ["In", "1d", "1/3", "2/3", 0.5], ["N", "2i", "2/3", "1/3", 0.2524]]}}, "values": {"formation_energy_eV_per_atom": -1.102, "energy_above_hull_meV_per_atom": 49, "cohesive_energy_eV_per_atom": 5.66, "band_gap_eV": 0.0, "states_at_fermi_level_per_eV_per_atom": 0.52, "unenhanced_sommerfeld_coefficient_mJ_per_K2_per_mol_of_atoms": 1.23, "density_g_per_cm3": 6.2, "volume_Å3_per_atom": 17.81, "magnetic_order": "none", "dimensions_of_bonding": 3, "is_polar": false, "nearest_neighbours_Å": {"Zr–N": 2.26, "Zr–In": 3.13, "Mg–Zr": 3.24}, "neighbours": {"Mg": "6 Zr at 3.24 Å and 6 Mg at 3.30 Å [anticuboctahedron]", "Zr1": "3 N at 2.27 Å, 9 Zr (3 at 3.11 and 6 at 3.30 Å) and 3 In at 3.13 Å", "Zr2": "3 N at 2.26 Å, 9 Zr (3 at 3.11 and 6 at 3.30 Å) and 3 Mg at 3.24 Å", "In": "6 Zr at 3.13 Å and 6 In at 3.30 Å [anticuboctahedron]", "N": "6 Zr (3 at 2.26 and 3 at 2.27 Å) [NZr₆ octahedron, angles 87 to 94°]"}, "lowest_mixture_of_other_formulas": [{"formula": "Zr3InN", "space_group": "Cmcm", "share_of_atoms": 0.625, "formation_energy_eV_per_atom": -1.06, "structure_is_by_analogy": true}, {"formula": "ZrN", "space_group": "P6_3/mmc", "share_of_atoms": 0.25, "formation_energy_eV_per_atom": -1.953, "structure_is_from": "our own calculations"}, {"formula": "Mg", "share_of_atoms": 0.125}], "energy_above_that_mixture_meV_per_atom": 49}, "notes_on_the_results": {"notes": ["Through its 3 N, each Zr shares edges with 3 Zr, and corners with 9 Zr (Zr–N–Zr 93 to 180°). That count leaves out Mg and In.", "The formation energy is relative to hcp Mg, ω-Zr (lower in r²SCAN than its usual form), tetragonal In and N₂ molecules.", "The ZrN in the mixture lies 16 meV per atom below a measured form, which is in space group Fm-3m (COD 1538058).", "No lower state came from starting with parallel or opposed spins."]}, "run_times": {"relaxation_and_ground_state": ["The learned potential PET-MAD, first guess at the structure, which DFT may not use (8 atoms): 13 s on 4 vCPUs (AMD EPYC).", "r²SCAN single point, 11 runs (8 atoms): from 8 s (324 k-points, light settings) to 20 s (363 k-points, spin-polarised, light settings) on 4 vCPUs (AMD EPYC), summing to 3.0 min.", "r²SCAN single point, 2 runs (16 atoms, spin-polarised, light settings): 13 s (162 k-points) and 18 s (288 k-points) on 16 vCPUs (AMD EPYC).", "r²SCAN relaxation (8 atoms, 363 k-points, 5 steps): 19 s on 4 vCPUs (AMD EPYC).", "r²SCAN relaxation (8 atoms, 900 k-points, 4 steps): 14 s on 16 vCPUs (AMD EPYC).", "r²SCAN single point with band energies (8 atoms, 432 k-points, bands at 150 k-points): 26 s on 4 vCPUs (AMD EPYC).", "Together these used 28 vCPU-minutes."]}}